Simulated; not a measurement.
{"formula": "P4ON6", "space_group": "Pc", "property": "effective masses", "method": {"name": "r²SCAN without spin–orbit coupling or phonons, as the bare bands' conductivity masses, averaged over each edge's carriers at 300 K", "program": "The DFT code and BoltzTraP2 26.3.1", "known_error": "We have no test on bands as narrow as its holes', whose masses depend strongly on the functional, and whose real carriers often hop as small polarons, while in our tests the electrons' masses of 12 semiconductors were 8% off HSE06's."}, "notes": ["A carrier's mass is the harmonic mean over directions.", "The distance to the next band is the least at one k-point, among the states within 0.1 eV of the edge.", "Values are capped at 50 mₑ. A heavier mass is only rough, and the interpolation's noise can make it far too light.", "Coordinates of k are in the reciprocal axes of the conventional cell.", "The remaining notes are on the crystal's structure and ground state.", "The gap in r²SCAN is typically 20 to 30% too narrow, by our tests."], "caution": "The crystal's structure or ground state is in some doubt; see the notes after the results.", "structure": {"cell": {"a": 15.26, "b": 6.076, "c": 9.656, "beta": 107.78}, "sites": [["P", "2a", 0, 0.0374, 0], ["P", "2a", 0.0564, 0.2589, 0.3012], ["P", "2a", 0.1808, 0.2376, 0.178], ["P", "2a", 0.2388, 0.4491, 0.4811], ["P", "2a", 0.3276, 0.0538, 0.6676], ["P", "2a", 0.3896, 0.2476, 0.9713], ["P", "2a", 0.513, 0.2455, 0.8505], ["P", "2a", 0.5687, 0.4574, 0.1512], ["P", "2a", 0.6606, 0.0473, 0.3362], ["P", "2a", 0.7216, 0.2515, 0.6378], ["P", "2a", 0.8461, 0.2542, 0.5119], ["P", "2a", 0.9074, 0.4472, 0.8154], ["O", "2a", 0.3081, 0.4158, 0.9093], ["O", "2a", 0.5995, 0.2422, 0.2463], ["O", "2a", 0.9655, 0.2432, 0.8964], ["N", "2a", 0.0631, 0.1017, 0.4323], ["N", "2a", 0.0716, 0.1433, 0.1504], ["N", "2a", 0.1629, 0.3677, 0.3241], ["N", "2a", 0.1837, 0.3911, 0.0499], ["N", "2a", 0.2536, 0.0526, 0.2316], ["N", "2a", 0.2971, 0.2619, 0.5697], ["N", "2a", 0.3849, 0.1151, 0.1027], ["N", "2a", 0.4072, 0.1352, 0.8244], ["N", "2a", 0.4934, 0.3657, 0.998], ["N", "2a", 0.5082, 0.4035, 0.7223], ["N", "2a", 0.5957, 0.0833, 0.9056], ["N", "2a", 0.6512, 0.4456, 0.6079], ["N", "2a", 0.7169, 0.0612, 0.7438], ["N", "2a", 0.7359, 0.1641, 0.478], ["N", "2a", 0.831, 0.3402, 0.6707], ["N", "2a", 0.8508, 0.4488, 0.4089], ["N", "2a", 0.917, 0.0621, 0.5415], ["N", "2a", 0.9731, 0.4199, 0.2498]], "relaxed_in": "r²SCAN", "starting_structure": "a calculated one from the Alexandria database"}, "values": {"electron_mass_mₑ": 0.97, "electron_masses_by_direction_mₑ": {"at 3° from [10−1]": 0.64, "along b": 1.2, "at 23° from [101]": 1.4}, "electron_density_of_states_mass_mₑ": 2.4, "effective_density_of_conduction_states_at_300_K_per_cm3": 9.2e+19, "conduction_bottom_at": "near k = (0.33, 0.4, 0.33)", "distance_to_the_next_conduction_band_eV": 0.0, "hole_mass_mₑ": 5.2, "hole_masses_by_direction_mₑ": {"along c": 3.3, "along b": 3.6, "normal to the bc plane": "over 50"}, "hole_density_of_states_mass_mₑ": 5.8, "effective_density_of_valence_states_at_300_K_per_cm3": 3.5e+20, "valence_top_at": "near k = (0.5, 0.07, 0)", "distance_to_the_next_valence_band_eV": 0.0}, "ground_state": {"method": "r²SCAN", "program": "dft", "energy_above_hull_meV_per_atom": 11, "magnetic_order": "none"}, "notes_on_the_results": {"notes": ["Holes, whose edge lies at a point near k = (0.5, 0.07, 0): 3.32 mₑ along c, 3.63 along b and 870 normal to the bc plane, with a harmonic mean of 5.19. Their density-of-states mass, with all bands and valleys, is 5.80 mₑ. At the edge's own wavevector, the next band lies 0.07 eV lower. Among the states within 0.1 eV of the edge, that vertical distance falls to zero.", "The remaining notes are on the crystal's structure and ground state.", "The crystal lies 11 meV per atom above another structure of this formula, one from the Materials Project in space group Pnnm."]}, "run_times": {"this_property": ["r²SCAN single point with band energies, 7 runs (66 atoms, 12 k-points): from 22 s (bands at 2 k-points) to 6.6 min (bands at 257 k-points) on 16 vCPUs, summing to 26 min.", "BoltzTraP2, band interpolation and Boltzmann transport (66 atoms, 12 bands, 659 irreducible k-points): 11 s on 4 vCPUs (AMD EPYC).", "Together these used 7.0 vCPU-hours."]}}